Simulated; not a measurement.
{"formula": "TaCl5", "space_group": "C2/m", "property": "formation and cohesive energy", "units": {"formation energy": "eV per atom", "cohesive energy": "eV per atom"}, "notes": ["The measured volume is a single paper's, mostly at room temperature, and other papers' can differ from it by 1 or 2%.", "These energies are for 0 K, without zero-point motion, and without spin–orbit coupling unless their method names it.", "The starting structure is a measured one from the Crystallography Open Database, with 36 atoms in the primitive cell.", "A method without structure_from relaxed the crystal itself. Its time sums all of its runs on this crystal, with any search of magnetic orders. A method with structure_from starts from that ground state, whose runs its time leaves out, and so does one with relaxed_again_from, which then relaxes the crystal by its own method. Runs on elements and free atoms, which many crystals share, are mostly left out too. Machines differ, so like runs' times can differ severalfold. K-points are counted before symmetry."], "caution": "Some of these results are doubtful; see the notes after them.", "calculated": {"learned potentials": [{"method": "MACE-MPA-0 (a learned potential that was trained on PBE), at its own relaxed structure and not DFT's", "program": "UPET 0.3.1; MACE 0.3.16; ASE 3.30", "values": {"formation energy": -1.349}, "vCPU_hours": 0.57, "longest_run": "The learned potentials MACE-MPA-0, PET-MAD, PET-OMat and PET-OMATPES, relaxation in each (36 atoms): 2.2 min on 4 vCPUs (AMD EPYC)", "time_is_shared_with": ["PET-MAD", "PET-OMATPES", "PET-OMat"]}, {"method": "PET-MAD (a learned potential that was trained on r²SCAN), at its own relaxed structure and not DFT's", "program": "UPET 0.3.1; MACE 0.3.16; ASE 3.30", "values": {"formation energy": -1.593}, "vCPU_hours": 0.57, "longest_run": "The learned potentials MACE-MPA-0, PET-MAD, PET-OMat and PET-OMATPES, relaxation in each (36 atoms): 2.2 min on 4 vCPUs (AMD EPYC)", "time_is_shared_with": ["PET-OMATPES", "PET-OMat", "MACE-MPA-0"]}, {"method": "PET-OMat (a learned potential that was trained on PBE), at its own relaxed structure and not DFT's", "program": "UPET 0.3.1; MACE 0.3.16; ASE 3.30", "values": {"formation energy": -1.35}, "vCPU_hours": 0.57, "longest_run": "The learned potentials MACE-MPA-0, PET-MAD, PET-OMat and PET-OMATPES, relaxation in each (36 atoms): 2.2 min on 4 vCPUs (AMD EPYC)", "time_is_shared_with": ["PET-MAD", "PET-OMATPES", "MACE-MPA-0"]}, {"method": "PET-OMATPES (a learned potential that was trained on r²SCAN), at its own relaxed structure and not DFT's", "program": "UPET 0.3.1; MACE 0.3.16; ASE 3.30", "values": {"formation energy": -1.579}, "vCPU_hours": 0.57, "longest_run": "The learned potentials MACE-MPA-0, PET-MAD, PET-OMat and PET-OMATPES, relaxation in each (36 atoms): 2.2 min on 4 vCPUs (AMD EPYC)", "time_is_shared_with": ["PET-MAD", "PET-OMat", "MACE-MPA-0"]}], "the local density approximation": [{"method": "LDA", "program": "our DFT code", "notes": ["Its PAW files were made for PBE, and in tests two programs' LDA formation energies typically differed by 0.01 eV per atom, and by 0.02 in oxides."], "values": {"formation energy": -1.554}, "volume_above_measured_percent": -9.2, "vCPU_hours": 0.42, "longest_run": "Our DFT code, LDA relaxation (36 atoms, 12 k-points, 8 steps): 34 s on 16 vCPUs (Intel Xeon)"}], "GGAs": [{"method": "BLYP", "program": "our DFT code", "caution": "Some of these results are doubtful; see the notes after them.", "values": {"formation energy": -1.468}, "volume_above_measured_percent": 395.4, "vCPU_hours": 2.1, "longest_run": "Our DFT code, BLYP relaxation (36 atoms, 12 k-points, 26 steps): 6.2 min on 16 vCPUs (Intel Xeon)"}, {"method": "PBE", "program": "VASP 6.6.1", "caution": "Some of these results are doubtful; see the notes after them.", "values": {"formation energy": -1.399}, "volume_above_measured_percent": 36.7}, {"method": "PBE", "program": "our DFT code", "caution": "Some of these results are doubtful; see the notes after them.", "values": {"formation energy": -1.41}, "volume_above_measured_percent": 36.6, "vCPU_hours": 0.43, "longest_run": "Our DFT code, PBE relaxation (36 atoms, 40 k-points, 2 steps): 23 s on 16 vCPUs (AMD EPYC)"}, {"method": "PBEsol", "program": "our DFT code", "values": {"formation energy": -1.411}, "volume_above_measured_percent": 12.4, "vCPU_hours": 0.37, "longest_run": "Our DFT code, PBEsol single point with band energies (36 atoms, 12 k-points, bands at 20 k-points): 29 s on 16 vCPUs (Intel Xeon)"}, {"method": "PBEsol", "program": "VASP 6.6.1", "values": {"formation energy": -1.4}, "volume_above_measured_percent": 12.3}, {"method": "revPBE", "program": "our DFT code", "caution": "Some of these results are doubtful; see the notes after them.", "values": {"formation energy": -1.36}, "volume_above_measured_percent": 95.3, "vCPU_hours": 0.58, "longest_run": "Our DFT code, revPBE relaxation (36 atoms, 12 k-points, 15 steps): 51 s on 16 vCPUs (AMD EPYC)"}, {"method": "RPBE", "program": "our DFT code", "caution": "Some of these results are doubtful; see the notes after them.", "values": {"formation energy": -1.373}, "volume_above_measured_percent": 60.9, "vCPU_hours": 0.92, "longest_run": "Our DFT code, RPBE relaxation (36 atoms, 12 k-points, 17 steps): 1.9 min on 16 vCPUs (Intel Xeon)"}], "GGAs with dispersion forces": [{"method": "BEEF-vdW", "program": "VASP 6.6.1", "values": {"formation energy": -1.5}, "volume_above_measured_percent": 14.9}, {"method": "optB86b-vdW", "program": "VASP 6.6.1", "values": {"formation energy": -1.557}, "volume_above_measured_percent": -0.4}, {"method": "optB88-vdW", "program": "VASP 6.6.1", "values": {"formation energy": -1.602}, "volume_above_measured_percent": -0.2}, {"method": "PBE+D3", "program": "our DFT code", "values": {"formation energy": -1.466}, "volume_above_measured_percent": 2.4, "vCPU_hours": 0.42, "longest_run": "Our DFT code, PBE+D3 single point with band energies (36 atoms, 12 k-points, bands at 24 k-points): 29 s on 16 vCPUs (Intel Xeon)"}, {"method": "rev-vdW-DF2", "program": "VASP 6.6.1", "values": {"formation energy": -1.518}, "volume_above_measured_percent": 0.1}, {"method": "revPBE+D3", "program": "our DFT code", "values": {"formation energy": -1.451}, "volume_above_measured_percent": -0.2, "vCPU_hours": 0.4, "longest_run": "Our DFT code, revPBE+D3 single point (36 atoms, 12 k-points, spin-polarised): 26 s on 16 vCPUs (Intel Xeon)"}, {"method": "rVV10", "program": "VASP 6.6.1", "values": {"formation energy": -1.554}, "volume_above_measured_percent": -1.2}, {"method": "vdW-DF-cx", "program": "VASP 6.6.1", "values": {"formation energy": -1.505}, "volume_above_measured_percent": 4.4}, {"method": "vdW-DF2", "program": "VASP 6.6.1", "values": {"formation energy": -1.633}, "volume_above_measured_percent": 7.5}, {"method": "vdW-DF3-opt2", "program": "VASP 6.6.1", "values": {"formation energy": -1.545}, "volume_above_measured_percent": -2.4}, {"method": "BEEF-vdW, with its ensemble's spread", "program": "VASP 6.6.1", "relaxed_again_from": "r²SCAN+rVV10", "uncertainty_of_the_calculation": {"formation energy": 0.19}, "values": {"formation energy": -1.5}}], "meta-GGAs": [{"method": "LAK", "program": "VASP 6.6.1", "values": {"formation energy": -1.705}, "volume_above_measured_percent": 1.0}, {"method": "MS2", "program": "VASP 6.6.1", "values": {"formation energy": -1.413}, "volume_above_measured_percent": 15.8}, {"method": "revTPSS", "program": "VASP 6.6.1", "notes": ["In our tests this functional took one or more elements, which it isn't run on, to energies that seem too low by over 0.1 eV per atom. A compound could do the same."], "caution": "Some of these results are doubtful; see the notes after them.", "values": {"formation energy": -1.354}, "volume_above_measured_percent": 63.3}, {"method": "r²SCAN", "program": "our DFT code", "values": {"formation energy": -1.597, "cohesive energy": 4.0}, "volume_above_measured_percent": 8.8, "vCPU_hours": 0.43, "longest_run": "Our DFT code, r²SCAN relaxation (36 atoms, 12 k-points, 7 steps): 24 s on 16 vCPUs (AMD EPYC)"}, {"method": "r²SCAN", "program": "VASP 6.6.1", "values": {"formation energy": -1.59, "cohesive energy": 3.97}, "volume_above_measured_percent": 8.5}, {"method": "r²SCAN", "program": "ABINIT 10.8.3", "values": {"formation energy": -1.591}, "volume_above_measured_percent": 9.4}, {"method": "r²SCAN+D3", "program": "our DFT code", "values": {"formation energy": -1.638}, "volume_above_measured_percent": 0.9, "vCPU_hours": 0.41, "longest_run": "Our DFT code, r²SCAN+D3 single point with band energies (36 atoms, 12 k-points, bands at 24 k-points): 24 s on 16 vCPUs (AMD EPYC)"}, {"method": "r²SCAN+D4", "program": "our DFT code", "values": {"formation energy": -1.648}, "volume_above_measured_percent": 3.0, "vCPU_hours": 0.56, "longest_run": "Our DFT code, r²SCAN+D4 single point with band energies (36 atoms, 12 k-points, bands at 24 k-points): 34 s on 16 vCPUs (Intel Xeon)"}, {"method": "r²SCAN+rVV10", "program": "our DFT code", "values": {"formation energy": -1.654, "cohesive energy": 4.14}, "volume_above_measured_percent": -1.1, "vCPU_hours": 0.45, "longest_run": "Our DFT code, r²SCAN+rVV10 single point with band energies (36 atoms, 12 k-points, bands at 24 k-points): 19 s on 16 vCPUs (AMD EPYC)"}, {"method": "r²SCAN-L", "program": "VASP 6.6.1", "notes": ["In our tests this functional took one or more elements, which it isn't run on, to energies that seem too low by over 0.1 eV per atom. A compound could do the same."], "values": {"formation energy": -1.554}, "volume_above_measured_percent": 5.8}, {"method": "SCAN", "program": "VASP 6.6.1", "values": {"formation energy": -1.57}, "volume_above_measured_percent": 4.0}, {"method": "r²SCAN+rVV10, corrected for spin–orbit coupling", "program": "our DFT code", "structure_from": "r²SCAN+rVV10", "spin_orbit_shift_from": {"formation energy": "r²SCAN+rVV10+SOC in our DFT code", "cohesive energy": "r²SCAN+rVV10+SOC in our DFT code"}, "values": {"formation energy": -1.652, "cohesive energy": 4.03}, "vCPU_hours": 0.093, "longest_run": "Our DFT code, r²SCAN+rVV10+SOC single point with band energies (36 atoms, 8 k-points, bands at 11 k-points): 21 s on 16 vCPUs (AMD EPYC)"}, {"method": "r²SCAN, corrected for spin–orbit coupling", "program": "our DFT code", "structure_from": "r²SCAN", "spin_orbit_shift_from": {"formation energy": "r²SCAN+SOC in our DFT code", "cohesive energy": "r²SCAN+SOC in our DFT code"}, "values": {"formation energy": -1.595, "cohesive energy": 3.9}, "vCPU_hours": 0.098, "longest_run": "Our DFT code, r²SCAN+SOC single point with band energies (36 atoms, 8 k-points, bands at 10 k-points): 22 s on 16 vCPUs (AMD EPYC)"}], "hybrid functionals": [{"method": "B3LYP", "program": "our DFT code", "caution": "Some of these results are doubtful; see the notes after them.", "values": {"formation energy": -1.534}, "volume_above_measured_percent": 292.5, "vCPU_hours": 3.7, "longest_run": "Our DFT code, B3LYP relaxation (36 atoms, 4 k-points, 17 steps): 8.3 min on 16 vCPUs (AMD EPYC)"}, {"method": "HSE06", "program": "our DFT code", "caution": "Some of these results are doubtful; see the notes after them.", "values": {"formation energy": -1.472}, "volume_above_measured_percent": 34.1, "vCPU_hours": 2.1, "longest_run": "Our DFT code, HSE06 relaxation (36 atoms, 4 k-points, 11 steps): 2.2 min on 16 vCPUs (AMD EPYC)"}, {"method": "HSE06", "program": "VASP 6.6.1", "caution": "Some of these results are doubtful; see the notes after them.", "values": {"formation energy": -1.453}, "volume_above_measured_percent": 35.5}, {"method": "HSE06+D3", "program": "our DFT code", "values": {"formation energy": -1.502}, "volume_above_measured_percent": -1.1, "vCPU_hours": 1.4, "longest_run": "Our DFT code, HSE06+D3 relaxation (36 atoms, 4 k-points, 7 steps): 72 s on 16 vCPUs (AMD EPYC)"}, {"method": "HSEsol", "program": "our DFT code", "values": {"formation energy": -1.478}, "volume_above_measured_percent": 14.4, "vCPU_hours": 4.3, "longest_run": "Our DFT code, HSEsol relaxation (36 atoms, 4 k-points, 6 steps): 9.9 min on 16 vCPUs (AMD EPYC)"}, {"method": "PBE0", "program": "our DFT code", "caution": "Some of these results are doubtful; see the notes after them.", "values": {"formation energy": -1.479}, "volume_above_measured_percent": 34.4, "vCPU_hours": 1.7, "longest_run": "Our DFT code, PBE0 relaxation (36 atoms, 4 k-points, 11 steps): 2.5 min on 16 vCPUs (AMD EPYC)"}, {"method": "r²SCAN0", "program": "our DFT code", "values": {"formation energy": -1.608}, "volume_above_measured_percent": 9.5, "vCPU_hours": 1.7, "longest_run": "Our DFT code, r²SCAN0 single point with band energies (36 atoms, 6 k-points, bands at 1 k-point): 94 s on 32 vCPUs (Intel Xeon)"}, {"method": "r²SCANh", "program": "our DFT code", "values": {"formation energy": -1.601}, "volume_above_measured_percent": 9.1, "vCPU_hours": 1.2, "longest_run": "Our DFT code, r²SCANh relaxation (36 atoms, 4 k-points, 7 steps): 71 s on 16 vCPUs (AMD EPYC)"}, {"method": "HSE06, corrected for spin–orbit coupling", "program": "our DFT code", "structure_from": "HSE06", "spin_orbit_shift_from": {"formation energy": "r²SCAN+SOC in our DFT code"}, "caution": "Some of these results are doubtful; see the notes after them.", "values": {"formation energy": -1.469}, "vCPU_hours": 2.4, "longest_run": "Our DFT code, HSE06+SOC single point with band energies (36 atoms, 4 k-points, bands at 2 k-points): 4.3 min on 32 vCPUs (AMD EPYC)"}], "quantum Monte Carlo and coupled clusters": [{"method": "diffusion Monte Carlo", "program": "QMCPACK 4.4.0; Quantum ESPRESSO 7.5", "structure_from": "r²SCAN+rVV10", "uncertainty_of_the_calculation": {"cohesive energy": 0.09}, "notes": ["Spin–orbit coupling, which is left out, lowers the free atoms by about 0.10 eV per atom, by measured or calculated levels, so the cohesive energy of TaCl₅ is too high by up to about that much, here and in a functional alike."], "values": {"cohesive energy": 3.97}, "notes_on_the_results": {"notes": ["In our tests, compounds of Nb, Mo, Rh, Pd, W and Pt were bound too weakly, by up to 1.5 eV for each such atom, and some compounds of Ta may be too, so the cohesive energy of TaCl₅ may be up to 0.25 eV per atom too low, beyond its error."]}}]}, "without_a_value": [{"methods": ["AM05 in VASP"], "why": "It gave no result. The electrons did not reach self-consistency."}, {"methods": ["OFR2 in VASP"], "why": "Our set-up doesn't run it."}, {"methods": ["AFQMC on cohesion"], "why": "Our set-up doesn't run it: AFQMC isn't set up for Ta, for want of an atomic dataset with which its Hartree–Fock and RPA parts are known to be sound."}, {"methods": ["the RPA on formation and cohesion"], "why": "Our set-up doesn't run it: For the cell of this crystal, with 36 atoms in 1033 Å³, one of the RPA's runs could outlast the 20 hours on 32 vCPUs that a run is given here. The time also goes by a cell's electrons and its symmetry."}], "notes_on_the_results": {"notes_on_several_methods": [{"methods": ["BLYP", "PBE in our DFT code", "revPBE", "RPBE", "revTPSS", "B3LYP"], "note": "Its relaxation moved far from the starting structure, so its bonding may differ from the real crystal's."}, {"methods": ["BLYP", "PBE", "revPBE", "RPBE", "revTPSS", "B3LYP", "HSE06", "PBE0", "HSE06, corrected for spin–orbit coupling"], "note": "Its layers, chains or molecules are all but unbound in this functional, so its volume probably depends on where the relaxation stopped."}]}}